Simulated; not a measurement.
{"formula": "Lu3Au3Sb4", "space_group": "I-43d", "property": "Mössbauer parameters", "of": {"nucleus": "121Sb"}, "method": {"name": "r²SCAN", "program": "dft", "known_error": "In our tests its isomer shifts missed 16 measured ones by 0.5 mm/s on average, and its quadrupole couplings missed 83 measured ones of various elements, three of them Sb's, by 10% in the median."}, "notes": ["The parameters are for atoms at rest. Velocities are for the γ ray of 37.13 keV. The coupling is eQVzz, for the ground level's tabulated quadrupole moment Q of −543 mb (Stone, IAEA, INDC(NDS)-0833, 2021).", "The isomer shift is against InSb, from the density at the nucleus by a straight line that is fitted to the measured shifts of 16 sites. In our tests that line put InSb itself at +0.47 mm/s, and not at zero. How well it ranks similar crystals hasn't been tested.", "Spin–orbit coupling is left out, which can move the gradients at and beside Lu, Au and Sb. In our tests it moved some heavy elements' by next to nothing, and Bi's in Bi₂Se₃ by over half."], "caution": "The crystal's structure or ground state is in some doubt; see the notes after the results.", "values": {"sites": {"Sb": {"isomer_shift_mm_per_s": 0.42, "quadrupole_coupling_mm_per_s": 9.49, "Vzz_1e21_V_per_m2": -21.6, "asymmetry": 0, "Vzz_axis": "along ⟨111⟩"}}}, "structure": {"cell": {"a": 9.793}, "sites": [["Lu", "12a", 0.375, 0, 0.25], ["Au", "12b", 0.875, 0, 0.25], ["Sb", "16c", 0.0888, 0.0888, 0.0888]], "relaxed_in": "r²SCAN", "starting_structure": "a calculated one from the Materials Project"}, "ground_state": {"method": "r²SCAN", "program": "dft", "energy_above_hull_meV_per_atom": 0, "magnetic_order": "none"}, "notes_on_the_results": {"notes": ["By Löwdin's projections, Sb's valence shell holds 1.62 s and 3.76 p electrons, of which the p orbital along the axis of Vzz holds 1.38 electrons, and the two across it 1.19 each on average. These counts move charge from anions to cations, so they compare only between sites with like neighbours, and to about 0.03 electron. In our tests an imbalance of under 0.2 electron followed the gradient poorly. In a few test crystals an s electron was worth about −19 mm/s of shift, and a p electron +1.", "The remaining notes are on the crystal's structure and ground state.", "Without spin–orbit coupling, a narrow gap in r²SCAN of a compound of Sb, Te, Hg or Tl can be too wide as well as too narrow."]}, "run_times": {"this_property": ["r²SCAN single point with electric field gradients (20 atoms, 5×5×5 k-mesh): 36 s on 4 vCPUs (AMD EPYC).", "r²SCAN single point (20 atoms, 5×5×5 k-mesh): 54 s on 4 vCPUs (AMD EPYC).", "Together these used 6.0 vCPU-minutes."]}}